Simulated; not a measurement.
{"formula": "Ba8As5Se", "space_group": "I-4", "property": "surface energy and work function", "of": {"face": "(1 1 0)", "terminations": ["half a plane of Se, with Ba at 0.78 Å beneath it as cut", "half a plane of Se, with Ba at 0.78 Å beneath it as cut"]}, "method": {"name": "r²SCAN+rVV10 on a slab", "program": "dft", "known_error": "In our r²SCAN tests, work functions were 0.2 eV too low on average and up to 0.7 (37 faces of 16 crystals), and five elements' mean surface energies within 21% of measurement; compounds' are untested."}, "notes": ["The surface stress is rough: in our test on one face of a metal, it went from 0.8 to 1.9 N/m with the mesh and the thickness.", "The cut leaves half of one plane on each side, and a face that ends in a whole plane can have very different values.", "The cut breaks 11.5 Ba–As (3.30 to 3.61 Å) and 5.8 Ba–Se (3.31 to 3.60 Å) bonds per nm², for the two new faces together.", "The slab's two sides end in the same planes, but their atoms may lie differently, so its energy and stress are their means, and any pair of numbers has one for each.", "The slab is bare and stoichiometric. A learned potential (PET-OMat) chose its cut and starting positions, from which r²SCAN+rVV10 relaxed it, with its middle held. A reconstruction may have been missed, and no other thickness was tried."], "caution": "Some of these results are doubtful; see the notes after them.", "values": {"mean_surface_energy_J_per_m2": 0.74, "work_function_eV": [3.49, 3.46], "mean_tensile_surface_stress_averaged_over_directions_N_per_m": -0.1, "outer_atoms_move_out_from_slab_middle_A": [{"Se": -0.29}, {"Se": -0.27}]}, "structure": {"cell": {"a": 9.918, "c": 9.891}, "sites": [["Ba", "8g", 0.0712, 0.1786, 0.3052], ["Ba", "8g", 0.0695, 0.3188, 0.9425], ["As", "2a", 0, 0, 0], ["As", "8g", 0.1265, 0.2486, 0.624], ["Se", "2c", 0, 0.5, 0.25]], "relaxed_in": "r²SCAN+rVV10", "starting_structure": "a guess, made by putting other elements into another crystal's structure, and relaxing or resizing it with learned potentials", "slab": {"atoms": 56, "thickness_A": 14.0, "surface_cell": {"a": 8.58, "b": 16.41, "gamma": 99.9}}}, "ground_state": {"method": "r²SCAN+rVV10", "program": "dft", "energy_above_hull_meV_per_atom": 0, "magnetic_order": "none"}, "notes_on_the_results": {"notes": ["Those differ slightly, which adds to the error of any difference between the runs, and can by itself fail a check.", "Another cut of this face gives 0.74 J/m², as the mean of its two sides.", "The remaining notes are on the crystal's structure and ground state.", "The ground state's Fermi level lies about 0.2 eV below a gap of about 1.4 eV, with 1 hole between them for every 14 atoms."]}, "run_times": {"this_property": ["The learned potential PET-OMat, first guess at the structure, which DFT may not use (14 atoms): 7 s on 4 vCPUs (Intel Xeon).", "The learned potential PET-OMat, screening and relaxations of candidate slabs, 3 runs (at most 112 atoms): from 53 s (1 face) to 5.5 min (13 faces) on 16 vCPUs (AMD EPYC), summing to 7.5 min.", "r²SCAN+rVV10 relaxation in a fixed cell, 5 runs (cell with vacuum, 5 steps): from 69 s (28 atoms, 25 k-points) to 5.2 min (56 atoms, 15 k-points) on 16 vCPUs, summing to 14 min.", "r²SCAN+rVV10 single point (42 atoms, 36 k-points, cell with vacuum): 7.2 min on 16 vCPUs (Intel Xeon).", "r²SCAN+rVV10 single point, 9 runs: from 60 s (14 atoms, 490 k-points) to 8.2 min (56 atoms, 28 k-points, cell with vacuum) on 16 vCPUs, summing to 36 min.", "Together these used 17 vCPU-hours.", "These runs were for 5 cuts of its faces together."]}}